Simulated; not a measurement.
{"formula": "Ba2InTiSe5", "space_group": "Cmc2_1", "property": "band gap and magnetic moments under pressure", "method": {"name": "r²SCAN+rVV10, from cells of slightly less and more volume with the shape and atoms relaxed, at 0 K", "program": "dft", "known_error": "In our tests of r²SCAN on nine mostly stiff crystals without moments, the gap's dE/d ln V was on average 1.0 eV from the measured one and its dE/dP 7 meV per GPa, though a soft crystal's error per GPa can be many times that, and those tests say nothing of a magnet's slopes."}, "notes": ["The remaining notes are on the crystal's structure and ground state.", "Without a U, the gap in r²SCAN+rVV10 of a compound with moments on an open d shell can be several times too narrow.", "r²SCAN+rVV10 can choose the wrong magnetic order, or give one to a crystal that really has none."], "caution": "Some of these results are doubtful; see the notes after them.", "structure": {"cell": {"a": 4.195, "b": 18.437, "c": 13.104}, "sites": [["Ba", "4a", 0, 0.1204, 0], ["Ba", "4a", 0, 0.1379, 0.3834], ["In", "4a", 0, 0.4454, 0.2468], ["Ti", "4a", 0, 0.2149, 0.67], ["Se", "4a", 0, 0.0556, 0.6317], ["Se", "4a", 0, 0.2913, 0.0462], ["Se", "4a", 0, 0.3085, 0.3093], ["Se", "4a", 0, 0.3485, 0.6873], ["Se", "4a", 0, 0.4945, 0.9192]], "relaxed_in": "r²SCAN+rVV10", "starting_structure": "a calculated one from the Alexandria database"}, "values": {"gap_slope_with_pressure_meV_per_GPa": -5.7, "gap_slope_with_log_volume_eV": 0.24, "least_direct_gap_slope_with_log_volume_eV": 0.52, "log_moment_slope_with_log_volume": 0.2, "hydrostatic_bulk_modulus_GPa": 42.3}, "ground_state": {"method": "r²SCAN+rVV10", "program": "dft", "energy_above_hull_meV_per_atom": 31, "band_gap_eV": 0.77, "magnetic_order": "antiferromagnetic", "kind_of_order_is_decided_in_this_method": false}, "notes_on_the_results": {"notes": ["With 2% less and more volume (steps of 0.02 in ln V), and the shape and atoms relaxed, in the same magnetic order, the pressure changes by +0.89 and −0.81 GPa, which is a bulk modulus of 42.3 GPa. Each 1% of volume changes a by 0.23%, b by 0.45% and c by 0.32%.", "The r²SCAN+rVV10 gap changes by −5 meV when squeezed and by +5 meV when stretched, so dE/d ln V is 0.24 eV and dE/dP is −5.7 meV per GPa.", "The least direct gap changes by −11 meV when squeezed and by +10 meV when stretched, so its dE/d ln V is 0.52 eV and its dE/dP is −12.2 meV per GPa.", "The integral of the spin density's size, which is 0.14 μB per atom, changes by −0.40% when squeezed and by +0.38% when stretched, so d ln m/d ln V is 0.20.", "A slope of under 1 eV in the volume is within the method's error, so even its sign is unsure.", "The remaining notes are on the crystal's structure and ground state.", "The magnetic order is undecided, since the lowest states are too close to rank with confidence."]}, "run_times": {"this_property": ["r²SCAN+rVV10 relaxation in a fixed cell, 6 runs (18 atoms, 80 k-points, spin-polarised): from 1.8 min (3 steps) to 9.3 min (6 steps) on 16 vCPUs (Intel Xeon), summing to 22 min.", "r²SCAN+rVV10 single point with band energies, 3 runs (18 atoms, 80 k-points, spin-polarised): from 93 s (bands at 26 k-points) to 2.7 min (bands at 74 k-points) on 16 vCPUs (Intel Xeon), summing to 6.3 min.", "Together these used 7.5 vCPU-hours."]}}